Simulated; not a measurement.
{"step": "Si(CH3)(OCH(CH2N(CH3)2)(CH3))* → SiOCH(CH2N(CH3)2)(CH3)* + CH3*", "face": "Ni(111)", "about": "Part of a network of reactions for the thermal atomic layer deposition of Ni on itself. The slab was cut from the crystal at rev-vdW-DF2's lattice (a = 3.497 Å), and is 6.1 Å thick, with its lowest 50% of atoms held. It's a magnet in rev-vdW-DF2, with up to 0.7 μB on an atom, and the learned potentials that proposed its structures take no spin. In rev-vdW-DF2's tests of this slab with Cl, CO and an adatom, a finer k-mesh than the energies' moved an energy of adsorption by up to 0.01 eV (0.8%), a wider cell (where the site was the same) by 0.007 eV (0.4%), and more held layers by 0.01 eV (0.6%), where the percentages are of those energies' mean size. r²SCAN+rVV10 makes the clean slab a stronger magnet than rev-vdW-DF2 does (0.81 μB an atom against 0.65), and can stand apart on it: counted from CH₄ and H₂, it puts a C atom 0.48 eV higher, against at most 0.13 on the pure metals without spin.", "method": "Plane-wave PAW DFT in our DFT code. rev-vdW-DF2 made the structures and vibrations, from starts that learned potentials proposed, and r²SCAN+rVV10, optB88-vdW and RPBE are single points on those structures. optB88-vdW is close kin to rev-vdW-DF2, so their agreement shows little, and RPBE has no dispersion, so it binds large fragments too weakly. A star marks what is adsorbed. Each fragment is alone in its cell on a clean face, where a film that grows is crowded and rough. Energies are electronic, with no zero-point energy unless they say so. The slab is Ni64, with its lowest 32 atoms held, in a cell of 0.85 nm² by 25 Å, with a dipole correction. Its k-mesh is 2×2 shifted for structures and 3×3 shifted for energies, which are extrapolated from a Gaussian smearing of 0.2 eV. Each energy had a search for lower electronic states. rev-vdW-DF2's also tested for a magnet, and the other methods have spin only where it found one. Wavenumbers are with the slab held still, so by the reduced mass the stretch of a bond to one of its atoms is too low, by up to about half where that atom is much the lighter. Reactants and products are each at their lowest found, and apart, from runs that aren't among those timed here. Atoms count as bonded within 1.22 times the sum of their covalent radii plus 0.1 Å, and hollows of different stacking aren't told apart.", "search": "The learned potential PET-MAD began 18 scans and 40 guesses with the bonds half made, and refined the lowest, which it also tried at 24 other places. Another learned potential climbed from 32 copies of the lowest tops. DFT tried 4 of the lowest paths, and a lower one may exist. Moves between sites and conformers are taken to be faster than the step. One calculator jumped between all these structures, which is the likely cause of any warning on its trajectory's energy.", "known_errors": ["Against 15 barriers of small molecules on Ru, Rh, Ir and NiAl, derived from measurements (three are those of functionals that match molecular beams, one of them RPBE), the mean absolute error was 0.41 eV (46% of the mean size) in rev-vdW-DF2, 0.50 (55%) in r²SCAN+rVV10, 0.35 (39%) in optB88-vdW and 0.16 (18%) in RPBE. On average rev-vdW-DF2 put the 7 from the gas 0.56 eV (77%) too low, the 5 splittings on the surface 0.29 eV (31%) too low and the 3 recombinations 0.28 eV (22%) too high. In rev-vdW-DF2, 29 differences between them of over 0.2 eV (0.87 on average) were 58% off, and 86% had the right sign. So rev-vdW-DF2 missed our pass mark (0.2 eV and 25%, with differences under 50% off and 85% right in sign). RPBE met it. Trends between faces are barely tested. No measured case had a halogen, a precursor or a large ligand, or was on Mo or a silicide.", "A random 162 steps were searched again on PET-MAD alone, about three times as hard and from another seed. In rev-vdW-DF2 its top was over 0.1 eV lower (about 14% of a typical barrier) in 24, and that much higher in 11. Only 10 of the lower ones were converged saddles that lead to the products, and those were at most 0.5 eV lower.", "As a test of the program alone, VASP made r²SCAN+rVV10 single points on the same structures for 1099 steps of smaller fragments without spin. Its barriers differed from our DFT code's by a mean 0.004 eV (0.6% of their mean size), and by at most 0.03."], "outcome": "The top is a saddle that was converged on DFT's forces, with a negative curvature along its mode. DFT relaxations from its two sides gave the structures before and after it. Those could stop at 0.05 eV/Å, so either may be a shelf and no true minimum.", "top_above_the_reactants_eV": {"rev-vdW-DF2": 1.0, "r²SCAN+rVV10": 1.06, "optB88-vdW": 1.04, "RPBE": 1.06, "range": "0.06 eV, 6% of their mean size (0.06 eV without RPBE)"}, "reaction_energy_eV": {"rev-vdW-DF2": 0.28, "r²SCAN+rVV10": 0.25, "optB88-vdW": 0.41, "RPBE": 0.37, "range": "0.16 eV, 49% of their mean size (0.16 eV without RPBE)", "signs": "agree"}, "rates": {"about": "By transition-state theory, at kT/h over the highest in free energy of the top and the two sides, with no tunnelling, diffusion or count of equivalent paths. Where two fragments meet, a constant is per site, and is to be multiplied by both coverages. The adsorbate's atoms vibrate harmonically on a rigid slab, with imaginary modes and those under 50 cm⁻¹ raised to that, which understates the entropy of what is loosely bound.", "°C": [200, 300, 400], "forward": {"rev-vdW-DF2_zero_point_change_to_the_top_eV": -0.03, "rev-vdW-DF2_prefactor_over_the_top_at_300_°C_per_s": "3.5e+12", "log10_rate_constant_per_s": {"rev-vdW-DF2": [2.1, 4.0, 5.3], "r²SCAN+rVV10": [1.5, 3.5, 4.9], "optB88-vdW": [1.7, 3.6, 5.0], "RPBE": [1.6, 3.5, 4.9], "range": [0.6, 0.5, 0.4], "range_without_RPBE": [0.6, 0.5, 0.4]}}, "backward": {"rev-vdW-DF2_zero_point_change_to_the_top_eV": 0.03, "rev-vdW-DF2_prefactor_over_the_top_at_300_°C_per_s": "6.3e+12", "log10_rate_constant_per_s": {"rev-vdW-DF2": [4.8, 6.2, 7.2], "r²SCAN+rVV10": [3.8, 5.4, 6.5], "optB88-vdW": [5.7, 7.0, 7.9], "RPBE": [5.1, 6.4, 7.4], "range": [1.9, 1.6, 1.4], "range_without_RPBE": [1.9, 1.6, 1.4]}}}, "in_rev-vdW-DF2": {"apart": {"Si(CH3)(OCH(CH2N(CH3)2)(CH3))*": "Si to 3 Ni; N to 1 Ni", "CH3*": "C to 3 Ni", "SiOCH(CH2N(CH3)2)(CH3)*": "N to 1 Ni; Si to 3 Ni"}, "along_the_path": {"before": {"eV_against_the_top_on_the_structures_mesh": -0.98, "parting_C1–Si5_Å": 1.89, "bonded": "Si to 3 Ni; N to 1 Ni"}, "top": {"eV_against_the_top_on_the_structures_mesh": 0.0, "parting_C1–Si5_Å": 2.61, "bonded": "C to 1 Ni; Si to 4 Ni; N to 1 Ni"}, "after": {"eV_against_the_top_on_the_structures_mesh": -0.39, "parting_C1–Si5_Å": 4.0, "bonded": "C to 3 Ni; Si to 3 Ni"}}, "at_the_top": {"bonds_to_the_slab_Å": {"C1–Ni(s)": [2.02], "Si5–Ni(s)": [2.11, 2.14, 2.23, 2.8], "N16–Ni(s)": [2.26]}, "own_bonds_Å": {"Si5–O6": 1.66, "O6–C7": 1.45, "C7–C9": 1.52, "C7–C13": 1.52, "C13–N16": 1.49, "N16–C17": 1.49, "N16–C21": 1.48}, "bader_charge_e": 0.5, "bader_charges_e": {"C1": -0.25, "Si5": 1.5, "O6": -1.32, "C7": 0.45, "C9": 0.03, "C13": 0.3, "N16": -0.91, "C17": 0.28, "C21": 0.28}, "work_function_eV": {"clean": 5.33, "with_it": 3.83}, "d_band_centre_of_the_bonded_atoms_when_clean_eV": -1.46, "moment_of_the_cell_μB": {"clean": 41.45, "with_it": 39.7}, "largest_move_of_a_slab_atom_Å": 0.39, "wavenumbers_cm-1": "116i 66 79 88 107 113 147 165 187 203 211 223 258 268 270 293 324 340 355 403 442 460 501 534 621 693 764 827 883 897 925 980 991 1029 1073 1097 1127 1144 1153 1162 1208 1256 1293 1348 1353 1363 1375 1385 1385 1399 1409 1416 1422 1432 1433 1437 1443 2681 2854 2861 2866 2876 2944 2947 2952 2957 2967 2997 3004 3014 3021 3083", "structure_Å": "C1 0.00 0.00 2.28; H2 0.35 1.05 2.21; H3 -0.89 -0.02 2.93; H4 0.82 -0.55 2.77; Si5 -0.54 -2.44 1.53; O6 -0.35 -3.03 3.07; C7 -0.39 -4.48 3.13; H8 -0.72 -4.88 2.14; C9 -1.43 -4.89 4.16; H10 -2.41 -4.49 3.87; H11 -1.52 -5.99 4.20; H12 -1.17 -4.51 5.16; C13 0.96 -5.10 3.43; H14 1.24 -4.89 4.49; H15 0.82 -6.19 3.34; N16 2.14 -4.75 2.58; C17 2.69 -3.43 2.99; H18 1.98 -2.63 2.80; H19 3.61 -3.24 2.43; H20 2.93 -3.45 4.08; C21 3.17 -5.76 2.90; H22 3.36 -5.79 4.00; H23 4.11 -5.50 2.39; H24 2.84 -6.75 2.56; Ni(s) -0.48 -0.53 0.39; Ni(s) -0.54 -4.80 0.02; Ni(s) -1.90 -2.72 -0.06; Ni(s) 0.82 -2.71 -0.09; Ni(s) 1.96 -4.83 0.33"}}, "run_times": ["a search for a fragment's poses with the learned potential PET-MAD (88 atoms): 594 s on 16 vCPUs (AMD EPYC).", "a search for a step's saddles with the learned potential PET-MAD (88 atoms): 1,218 s on 16 vCPUs (AMD EPYC).", "rev-vdW-DF2 search for a saddle and its ends in our DFT code, with the learned potential PET-MAD choosing the steps, 2 runs (88 atoms): 957 to 2,870 s each on 16 vCPUs (AMD EPYC, Intel Xeon).", "rev-vdW-DF2 relaxation of a slab in our DFT code (64 atoms): 78 s on 16 vCPUs (AMD EPYC).", "rev-vdW-DF2 single point on a slab in our DFT code, with a search for lower electronic states, 3 runs (64 to 88 atoms): 123 to 532 s each on 16 vCPUs (AMD EPYC, Intel Xeon).", "r²SCAN+rVV10 single point on a slab in our DFT code, with a search for lower electronic states, 2 runs (64 to 88 atoms): 652 to 859 s each on 16 vCPUs (AMD EPYC).", "optB88-vdW single point on a slab in our DFT code, with a search for lower electronic states, 2 runs (64 to 88 atoms): 182 to 463 s each on 16 vCPUs (AMD EPYC, Intel Xeon).", "RPBE single point on a slab in our DFT code, with a search for lower electronic states, 2 runs (64 to 88 atoms): 187 to 406 s each on 16 vCPUs (Intel Xeon).", "searches for saddles and their ends with a learned potential, and not DFT (88 atoms): 23 s on one shared H100.", "rev-vdW-DF2 force constants of an adsorbate by finite differences in our DFT code, 4 runs (88 atoms): 1,258 to 2,739 s each on 16 vCPUs (AMD EPYC, Intel Xeon)."]}